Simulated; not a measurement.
{"formula": "Mg2MnSc2S6", "space_group": "C2/m", "property": "magnetic ground state among collinear orders", "method": {"name": "r²SCAN", "program": "dft", "known_error": "On insulators without a U in our tests, it told rightly whether a magnet has a net moment or is an antiferromagnet in 124 of 135, missed measured ordered moments by 0.4 μB on average, and gave an order to 9 of 22 that really have none. Its competing phases and elements may have used one too. Put on one zero, their energies agreed within 0.13 meV per atom in nine of ten, but about one magnetic run in fifty ended in another state."}, "notes": ["The moments are spins alone, and a site's is that within a sphere whose radius is about 0.4 of its atom's shortest bond."], "caution": "Some of these results are doubtful; see the notes after them.", "values": {"magnetic_order": "antiferromagnetic", "kind_of_order_is_decided_in_this_method": true, "net_moment_μB_per_formula_unit": 0.0, "site_moments_μB": {"Mn": [4.32, -4.32]}, "list_of_orders": [{"order": "the ground state's order (spins opposed in all of the Mn–Mn pairs at 6.34 Å, none at 6.37 Å and half at 6.42 Å)", "energy_meV_per_magnetic_atom": -4.5}, {"order": "spins opposed in none of the Mn–Mn pairs at 6.34 Å, all at 6.37 Å and all at 6.42 Å", "energy_meV_per_magnetic_atom": -4.0}, {"order": "spins opposed in none of the Mn–Mn pairs at 6.34 Å, none at 6.37 Å and all at 6.42 Å", "energy_meV_per_magnetic_atom": -3.5}, {"order": "spins opposed in all of the Mn–Mn pairs at 6.34 Å, all at 6.37 Å and half at 6.42 Å", "energy_meV_per_magnetic_atom": -3.2}, {"order": "parallel spins", "energy_meV_per_magnetic_atom": 0}]}, "structure": {"cell": {"a": 6.343, "b": 11.169, "c": 6.373, "beta": 108.97}, "sites": [["Mg", "4g", 0, 0.1665, 0], ["Mn", "2c", 0, 0, 0.5], ["Sc", "4h", 0, 0.3358, 0.5], ["S", "4i", 0.2423, 0, 0.2586], ["S", "8j", 0.2454, 0.1741, 0.7448]], "relaxed_in": "r²SCAN", "starting_structure": "a calculated one from the Alexandria database"}, "ground_state": {"method": "r²SCAN", "program": "dft", "energy_above_hull_meV_per_atom": 30}, "notes_on_the_results": {"notes": ["By their coarse meshes of k-points, the list's energies can be several meV off.", "Spins are opposed in all of the Mn–Mn pairs at 6.34 Å and in none at 6.37 Å. The spins form alternating (110) layers, 5.3 Å apart. With its spins parallel, the net moment is 5.00 μB per formula unit, which counts the spin outside the spheres too.", "This is the lowest state found from six collinear starts. The list's distances and energies, per Mn, are from rougher runs with fewer k-points, on the structure relaxed from parallel spins. With the full k-points, and relaxed only where that promised a gain, this state lies 3.6 meV per Mn below parallel spins. Relaxing this order promised next to no gain, so its structure is the one to which the parallel start relaxed. The list leaves out further states, from −2.0 up.", "Without a U, the gap in r²SCAN of a compound with moments on an open d shell can be several times too narrow."]}}